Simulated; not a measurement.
{"what": "the Cl 2p, Si 2p and O 1s XPS lines at a defect", "defect": "a dangling bond on Si, backed by three O", "passivant": "Cl", "place": "5.9 Å into the amorphous SiO₂ from interface 1, Si(001) under nitrided SiO₂", "stack": "nitrided SiO₂ on Si(001)", "series": ["XPS lines: one dangling bond's passivants (at H148, a dangling bond on Si, backed by three O) in a stack of nitrided SiO₂ on Si(001), by the passivant", "XPS lines: Cl on the dangling bonds in a stack of nitrided SiO₂ on Si(001)"], "model": "The clean cell has 262 atoms and is 12.2 × 12.2 Å in the plane. It repeats 18 Å of Si and 12 Å of amorphous SiO₂, with no vacuum. In the plane the Si has r²SCAN's lattice constant (a = 5.444 Å). The film is one small, fully bonded network of about 2.3 g/cm³, which stands in for the glass. It has six N atoms near interface 1 and three near interface 2, but its band edges and permittivity are taken as the pure oxide's. The channel's atoms with one, two and three bonds to O or N number 4, 4 and 2 at interface 1, and 4, 6 and 1 at interface 2. The cell is one of 48 networks that were annealed by switching bonds under a model of springs, with five H atoms on chosen sorts of site. The learned potential PET-MAD relaxed the lowest, and r²SCAN chose among eight for a low energy, a clean gap, a small field in the channel and a usual density. The cell was aged until 47 anneals and pushes with PET-MAD proposed nothing that r²SCAN put 0.01 eV lower. r²SCAN then relaxed its atoms and its period. A real interface has many local structures, and this is only one.", "method": "XPS binding energies by ΔSCF in VASP 6.6.1, with plane waves to 420 eV and PAW potentials, in the screened hybrid HSE06, the meta-GGA r²SCAN and the GGA PBEsol, each self-consistent. A binding energy is the total energy with one core electron taken from one atom, less the ground state's, with the atoms held. The valence electrons relax about the hole. The hole is spherical and has no spin, and the other core electrons are frozen, so there are no multiplets, spin–orbit splittings, satellites or widths. The structures were relaxed beforehand in our DFT code's HSE06. The runs have the one k-point (¼, ¼, ¼). The electron leaves the cell, and the hole's periodic images are removed by this study's own solution of Komsa and Pasquarello's model, with the layers' calculated optical permittivities. That leaves a lone hole at its nearest interface, with the thick layer on each side going on for ever, and with any layer of under 8.5 Å between them as it is. No layer has free carriers. The defect has the lowest form that a search found near its site, from starts that were built by rule or proposed by learned potentials. It's named as it was built, and its bonds show what it became. Only a few of the added and near atoms have a hole. Most near ones were picked for a bond to an added atom or for the largest change of their potential in our DFT code, so they aren't typical. Each charge has the spin that a search for lower electronic states found in our DFT code, and keeps it with the hole. Of the charges that stayed at the defect, those given are up to three that HSE06 has lowest as the Fermi level crosses the gap of Si, with the one at its top, and the neutral one of a bare O vacancy. None under −4 was tried, and those over +4 only for some impurities and added protons. The defect's own images are removed by that model too, with static permittivities, and its cell is lined up with the clean stack at the far atoms. The PAW files are Cl_GW, H, N, O and Si_GW. VASP's warning from BRMIX comes once, as a charged cell's run starts from neutral atoms' densities, and is harmless there. Where mixing didn't settle, a run went on by direct minimisation, and any error from FEXCP is that first try's.", "known_errors": "Against measurements, this study's HSE06 values (r²SCAN's at metals) were off on average by 0.32 eV (28.4%) in 55 shifts of atoms at interfaces or defects (with the right sign in 50 of the 51 of 0.3 eV or more), 0.33 eV (12.1%) in 16 shifts between layers (with the right sign in 16 of the 16 of 0.3 eV or more) and 0.42 eV (42% of a typical shift of 1 eV) in 38 lines counted from another element's or from a metal's Fermi level. Our marks are 25% with nine right signs in ten for each of the first two groups, and 0.5 eV for the third. By those, the first misses. Without GeO₂'s values, whose miss led us to change Ge's PAW file, the first group was 0.29 eV (26.6%) off, and the first misses. 49 more measured values have no calculated one. A measured peak's assignment to a bonding is itself often inferred, and some were measured on another shell, as Ga's and Ge's 3d. Of the shifts in the first two groups, Si's 36 were 0.20 eV (10.8%) off; O's 12 were 0.50 eV (32.1%) off. As a test of the frozen core, HSE06's shifts between gas molecules were set against all-electron ΔSCF in PySCF: Cl 2p was, on average over 2 shifts, 0.04 eV (4%) too large; Si 2p was, on average over 5 shifts, 0.26 eV (12%) too large; O 1s was, on average over 15 shifts, 0.02 eV (1%) off. In r²SCAN, a cell of twice the area moved six shifts in three clean stacks by up to 0.04 eV (4% of a shift of 1 eV), and a 4 × 4 mesh of k-points by up to 0.01. A shift between two layers includes this model's interface dipole. Its error can only be judged from the band offsets, which have the functional's own error too. Over this study's defects the size checks average 0.02, 0.03 and 0.07 eV at charges 0, ±1 and ±2 (about 9, 3 and 6% of the initial-state changes), though far-reaching forms have none. At ±3 and ±4, where few have one, the correction for the defect's images averages 0.4 eV (25%). No higher charge has one, so those are the least sure. ", "conventions": "A shift is positive where the binding energy is higher, and counts from a layer's mean line in the clean stack: Si 2p from that of the Si and O 1s from that of the amorphous SiO₂. A mean line is that of the layer's regular inner atoms, with their mean initial state and the mean screening of up to three of them. A shift's initial-state part is that of the core's Kohn–Sham level in the ground state, and its final-state part is the rest, which comes from how the hole is screened. Each binding energy is calculated as a difference from the same line in a gas, and put on an absolute scale by the measured Cl 2p₃/₂ at 207.22 eV in HCl (as given in Jolly, Lawrence Berkeley Laboratory report LBL-2565, 1974, on an old scale that is probably about 0.2 eV low), Si 2p at 107.3 eV in SiH₄ (as given in Ozaki, arXiv:1607.05544, 2016) and O 1s at 539.9 eV in H₂O (as given in Huang, J. Chem. Theory Comput., 20, 7990, 2024). A shift uses no measured value. The valence edge of Si is its bulk's, at the layer's middle in the clean stack, in each functional's own bands, and a crystal's includes spin–orbit coupling. Its distance from this cell's last filled level is our DFT code's, with r²SCAN's for PBEsol. A measurement from the Fermi level is higher by that level's height over the edge. An IAO charge is an atom's charge in our DFT code's intrinsic atomic orbitals, in HSE06, without the hole. Atoms keep their numbers in the clean stack. A depth counts from the plane that divides two layers, which an interface's own atoms can lie on either side of. Both interfaces are Si(001) under nitrided SiO₂. Added atoms follow the last. A change is an atom's binding energy with the defect, less its own in the clean stack. Places in Å count from the defect's centre, with z across the layers.", "mean_lines_of_the_clean_stack": [{"line": "Si 2p", "layer": "Si", "inner_atoms": 90, "of_which_a_hole_counts_in_the_mean": 1, "shift_eV": "the zero", "Si 2p binding energy from the valence edge of Si, eV": {"HSE06": 99.14, "r²SCAN": 99.28, "PBEsol": 99.6}, "standard_deviation_of_their_initial_state_shifts_in_PBEsol_eV": 0.07, "slope_of_the_layer's_initial_state_shifts_along_z_in_PBEsol_eV_per_nm": 0.01, "part of the line that is screening by the other layers, in the continuum model, eV": 0.02}, {"line": "Si 2p", "layer": "amorphous SiO₂", "inner_atoms": 15, "of_which_a_hole_counts_in_the_mean": 3, "shift_eV": {"HSE06": 4.03, "r²SCAN": 4.15, "PBEsol": 3.76}, "Si 2p binding energy from the valence edge of Si, eV": {"HSE06": 103.17, "r²SCAN": 103.43, "PBEsol": 103.36}, "standard_deviation_of_their_initial_state_shifts_in_PBEsol_eV": 0.15, "slope_of_the_layer's_initial_state_shifts_along_z_in_PBEsol_eV_per_nm": -0.05, "part of the line that is screening by the other layers, in the continuum model, eV": -0.24}, {"line": "O 1s", "layer": "amorphous SiO₂", "inner_atoms": 36, "of_which_a_hole_counts_in_the_mean": 3, "shift_eV": "the zero", "O 1s binding energy from the valence edge of Si, eV": {"HSE06": 532.2, "r²SCAN": 532.53, "PBEsol": 532.69}, "standard_deviation_of_their_initial_state_shifts_in_PBEsol_eV": 0.14, "slope_of_the_layer's_initial_state_shifts_along_z_in_PBEsol_eV_per_nm": -0.05, "part of the line that is screening by the other layers, in the continuum model, eV": -0.22}], "the_same_atoms_in_the_clean_stack": [{"atom": "Si147", "place": "5.8 Å into the amorphous SiO₂ from interface 1", "bonds_angstrom": {"H148": 1.459, "O196": 1.627, "O199": 1.628, "O206": 1.631}, "iao_charge": 1.58, "Si 2p shift, eV": {"HSE06": 3.46, "r²SCAN": 3.57, "PBEsol": 3.2}, "parts_of_PBEsol's_shift_eV": {"initial_state": 0.99, "final_state": 2.21}}, {"atom": "O196", "place": "5.6 Å into the amorphous SiO₂ from interface 1", "bonds_angstrom": {"Si159": 1.618, "Si147": 1.627}, "bond_angles_degrees": [141], "iao_charge": -0.91, "O 1s shift, eV": {"HSE06": 0.09, "r²SCAN": 0.09, "PBEsol": 0.07}, "parts_of_PBEsol's_shift_eV": {"initial_state": 0.07, "final_state": 0.0}}], "with_the_defect": [{"charge": "0", "net_spin_moment_mu_B": 0, "Fermi levels at which our DFT code's HSE06 has it lowest of the charges that stayed at the defect, in eV over the valence edge of Si where that layer comes nearest, in a gap of 1.13 eV": [0.0, 1.13], "place": "5.7 Å into the amorphous SiO₂ from interface 2", "new_bonds_angstrom": {"Si147–Cl263": 2.0}, "atoms_with_a_hole": [{"atom": "Cl263", "which": "added", "place": "5.1 Å into the amorphous SiO₂ from interface 2", "bonds_angstrom": {"Si147": 2.003}, "iao_charge": -0.28, "Cl 2p₃/₂ binding energy from the valence edge of Si, eV": {"HSE06": 199.46, "r²SCAN": 199.75, "PBEsol": 199.85}}, {"atom": "Si147", "which": "bonded to the added Cl", "place": "5.6 Å into the amorphous SiO₂ from interface 1", "bonds_angstrom": {"O196": 1.612, "O199": 1.615, "O206": 1.619, "Cl263": 2.003}, "iao_charge": 1.67, "Si 2p shift, eV": {"HSE06": 4.22, "r²SCAN": 4.32, "PBEsol": 3.89}, "parts_of_PBEsol's_shift_eV": {"initial_state": 1.82, "final_state": 2.07}, "change_eV": {"HSE06": 0.77, "r²SCAN": 0.75, "PBEsol": 0.69}, "parts_of_PBEsol's_change_eV": {"initial_state": 0.83, "final_state": -0.14}}, {"atom": "O196", "which": "2.1 Å from the defect's centre", "place": "5.5 Å into the amorphous SiO₂ from interface 1", "bonds_angstrom": {"Si147": 1.612, "Si159": 1.631}, "bond_angles_degrees": [142], "iao_charge": -0.91, "O 1s shift, eV": {"HSE06": 0.39, "r²SCAN": 0.38, "PBEsol": 0.35}, "parts_of_PBEsol's_shift_eV": {"initial_state": 0.38, "final_state": -0.03}, "change_eV": {"HSE06": 0.3, "r²SCAN": 0.3, "PBEsol": 0.28}, "parts_of_PBEsol's_change_eV": {"initial_state": 0.31, "final_state": -0.03}}], "near_atoms_angstrom": {"Si147": [-0.71, 0.36, -0.6], "Cl263": [0.71, -0.36, 0.6], "O199": [0.02, 0.35, -2.05], "O206": [-1.1, 1.79, 0.05], "O196": [-1.91, -0.71, -0.68], "Si176": [1.44, 1.07, -2.39], "O248": [2.71, 0.49, -1.58], "Si156": [-0.62, 3.02, 1.03], "Si159": [-2.21, -2.31, -0.73], "O200": [1.22, 2.54, -1.72], "O249": [0.04, 0.18, 3.46], "O227": [1.22, -2.69, -1.83], "O211": [1.19, -3.15, 0.87], "O190": [2.35, -0.78, 2.63], "O238": [-0.46, -2.34, 2.78], "Si183": [-0.26, -3.36, 1.57], "Si161": [1.63, 0.41, 3.42], "O203": [2.05, 1.76, 2.69], "O208": [4.08, -0.06, 0.58]}, "PBEsol's initial-state changes of the near atoms' lines, with no hole, eV": {"Si147 2p": 0.83, "O199 1s": 0.23, "O206 1s": 0.29, "O196 1s": 0.31, "Si176 2p": 0.1, "O248 1s": 0.05, "Si156 2p": 0.15, "Si159 2p": 0.18, "O200 1s": 0.04, "O249 1s": -0.02, "O227 1s": 0.04, "O211 1s": -0.05, "O190 1s": -0.17, "O238 1s": 0.0, "Si183 2p": 0.08, "Si161 2p": -0.1, "O203 1s": 0.03, "O208 1s": 0.07}}], "agreement_of_the_functionals_on_the_changes": {"margin": 0.1, "all methods": {"on_each_atom's_sign": {"agree": 2, "disagree": 0}, "on_each_pair's_order": {"agree": 1, "disagree": 0}}, "r²SCAN against HSE06": {"on_each_atom's_sign": {"agree": 2, "disagree": 0}, "on_each_pair's_order": {"agree": 1, "disagree": 0}, "mean_difference": -0.01, "mean_absolute_difference_as_percent_of_the_mean_size": 1.9, "mean_absolute_difference_in_changes_between_atoms_as_percent_of_their_mean_size": 4.3}, "PBEsol against HSE06": {"on_each_atom's_sign": {"agree": 2, "disagree": 0}, "on_each_pair's_order": {"agree": 1, "disagree": 0}, "mean_difference": -0.05, "mean_absolute_difference_as_percent_of_the_mean_size": 9.3, "mean_absolute_difference_in_changes_between_atoms_as_percent_of_their_mean_size": 12.8}}, "median minutes for one hole on 32 CPUs, with each functional starting from the last one's orbitals": {"PBEsol": 4.4, "r²SCAN": 5.7, "HSE06": 23.0}, "run_times": ["single points of the ground state in VASP, in PBEsol, then r²SCAN, then HSE06, 2 runs (262 atoms): 1,585 to 2,719 s each on 32 vCPUs (AMD EPYC).", "single points with a core hole in VASP, in PBEsol, then r²SCAN, then HSE06, 12 runs (262 atoms): 1,256 to 2,740 s each on 32 vCPUs (AMD EPYC, Intel Xeon)."]}